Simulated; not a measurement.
{"formula": "Cd2Sb2O7", "space_group": "Imma", "property": "Mössbauer parameters", "of": {"nucleus": "121Sb"}, "method": {"name": "r²SCAN", "program": "dft", "known_error": "In our tests its isomer shifts missed 16 measured ones by 0.5 mm/s on average, and its quadrupole couplings missed 83 measured ones of various elements, three of them Sb's, by 10% in the median."}, "notes": ["The parameters are for atoms at rest. Velocities are for the γ ray of 37.13 keV. The coupling is eQVzz, for the ground level's tabulated quadrupole moment Q of −543 mb (Stone, IAEA, INDC(NDS)-0833, 2021). A site's number counts its element's sites in the structure's order.", "The isomer shift is against InSb, from the density at the nucleus by a straight line that is fitted to the measured shifts of 16 sites. In our tests that line put InSb itself at +0.47 mm/s, and not at zero. How well it ranks similar crystals hasn't been tested.", "Spin–orbit coupling is left out, which can move the gradients at and beside Sb. In our tests it moved some heavy elements' by next to nothing, and Bi's in Bi₂Se₃ by over half.", "The remaining notes are on the crystal's structure and ground state.", "A real form can lie above another if it is made at high pressure or temperature. DFT can also misrank two forms, as r²SCAN puts rutile above anatase, and hcp Co above bcc.", "The gap of an oxide of Zn, Cd, In or tetravalent Sn in r²SCAN is often half the real one."], "values": {"sites": {"Sb1": {"isomer_shift_mm_per_s": 8.29, "quadrupole_coupling_mm_per_s": 1.94, "Vzz_1e21_V_per_m2": -4.43, "asymmetry": 0.71, "Vzz_axis": "towards a neighbouring O"}, "Sb2": {"isomer_shift_mm_per_s": 9.02, "quadrupole_coupling_mm_per_s": -0.19, "Vzz_1e21_V_per_m2": 0.42, "asymmetry": 0.59, "Vzz_axis": "towards a neighbouring O"}}, "mean_isomer_shift_mm_per_s": 8.66}, "structure": {"cell": {"a": 7.244, "b": 10.228, "c": 7.388}, "sites": [["Cd", "4a", 0, 0, 0], ["Cd", "4c", 0.25, 0.25, 0.25], ["Sb", "4b", 0, 0, 0.5], ["Sb", "4d", 0.25, 0.25, 0.75], ["O", "4e", 0, 0.25, 0.8468], ["O", "8h", 0, 0.0968, 0.2633], ["O", "16j", 0.2065, 0.1177, 0.5634]], "relaxed_in": "r²SCAN", "starting_structure": "a calculated one from the Materials Project"}, "ground_state": {"method": "r²SCAN", "program": "dft", "energy_above_hull_meV_per_atom": 12, "magnetic_order": "none"}, "notes_on_the_results": {"notes": ["By Löwdin's projections, Sb1's valence shell holds 0.99 s and 1.79 p electrons, of which the p orbital along the axis of Vzz holds 0.60 electrons, and the two across it 0.59 each on average; Sb2's valence shell holds 0.94 s and 1.79 p electrons, of which the p orbital along the axis of Vzz holds 0.58 electrons, and the two across it 0.60 each on average. These counts move charge from anions to cations, so they compare only between sites with like neighbours, and to about 0.03 electron. In our tests an imbalance of under 0.2 electron followed the gradient poorly. In a few test crystals an s electron was worth about −19 mm/s of shift, and a p electron +1.", "The remaining notes are on the crystal's structure and ground state.", "The crystal lies 12 meV per atom above another structure of this formula, one from the Materials Project in space group Fd-3m."]}, "run_times": {"this_property": ["r²SCAN single point with electric field gradients (22 atoms, 5×5×5 k-mesh): 19 s on 4 vCPUs (AMD EPYC).", "r²SCAN single point (22 atoms, 5×5×5 k-mesh): 27 s on 4 vCPUs (AMD EPYC).", "Together these used 3.1 vCPU-minutes."]}}